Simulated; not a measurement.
{"formula": "BaMo3O10", "space_group": "P2_1/c", "property": "a calculation that gave no result", "of": {"calculation": "a search for hops in a learned potential", "settings": {"ion": "Ba", "by": "interstitial"}}, "method": {"name": "a search for hops in a learned potential, for the crystal as relaxed in r²SCAN", "program": "UPET 0.3.1, and the DFT code"}, "notes": ["The remaining notes are on the crystal's structure and ground state.", "The gap in r²SCAN is typically 20 to 30% too narrow, by our tests."], "structure": {"cell": {"a": 7.063, "b": 7.571, "c": 15.136, "beta": 106.34}, "sites": [["Ba", "4e", 0.1779, 0.1276, 0.3165], ["Mo", "4e", 0.2817, 0.1371, 0.6002], ["Mo", "4e", 0.3296, 0.6474, 0.6348], ["Mo", "4e", 0.3479, 0.6276, 0.4148], ["O", "4e", 0.1068, 0.1468, 0.6607], ["O", "4e", 0.111, 0.6113, 0.6617], ["O", "4e", 0.1464, 0.1297, 0.4877], ["O", "4e", 0.189, 0.6153, 0.3066], ["O", "4e", 0.1961, 0.636, 0.4909], ["O", "4e", 0.3439, 0.6127, 0.1195], ["O", "4e", 0.3663, 0.1205, 0.1149], ["O", "4e", 0.4318, 0.1128, 0.929], ["O", "4e", 0.4332, 0.6394, 0.9157], ["O", "4e", 0.4953, 0.135, 0.7577]], "relaxed_in": "r²SCAN", "starting_structure": "a calculated one from the Materials Project"}, "ground_state": {"method": "r²SCAN", "program": "dft", "energy_above_hull_meV_per_atom": 6, "magnetic_order": "none"}, "notes_on_the_results": {"notes": ["No barrier is given for interstitial Ba, since the search in the learned potential failed to reach the saddle of a hop that may decide the barrier, and a second search, in PET-OMat, gave no sound path either. So DFT had no sound path to calculate. The search ran in the learned potential PET-MAD, in a supercell of 112 atoms that repeats every 10.4 Å, with the crystal's lattice held. The interstitial and its saddles were then relaxed again in a cell of 224 atoms (14.1 Å), whose energies are given. The potential has no notion of charge. The interstitial can rest in several forms. Form A is at (0.02, 0.41, 0.52), with 7 O at 2.42 to 2.78 Å, 1 more O at 3.01 Å and 5 Mo at 3.24 to 3.67 Å. Form B, which is 0.02 eV higher, is at (0.02, 0.09, 0.02), with 7 O at 2.42 to 2.79 Å, 1 more O at 2.99 Å and 5 Mo at 3.24 to 3.67 Å. Form C, which is 0.02 eV higher, is at (0.07, 0.09, 0.98), with 6 O at 2.39 to 2.75 Å, 2 more O at 2.97 to 3.09 Å and 4 Mo at 3.27 to 3.35 Å. Form D, which is 1.20 eV higher, is at (0.94, 0.10, 0.51), with 7 O at 2.45 to 2.79 Å and 4 Mo at 3.18 to 3.49 Å. Form E, which is 1.24 eV higher, is at (0.93, 0.40, 0.01), with 7 O at 2.45 to 2.80 Å and 4 Mo at 3.17 to 3.49 Å. Energies are counted from the interstitial's lowest form. The interstitial's lowest hops are one from form C to form E, of 2.65 Å, with its saddle at 0.80 eV in the smaller cell; one from form B to form E, of 2.45 Å, at 0.80 eV in the smaller cell; one from form A to form D, of 2.38 Å, at 1.24 eV (0.78 in the smaller cell); one from form D to form E, of 1.84 Å, at 1.58 eV (0.83 in the smaller cell); one from form B to form E, in which 2 atoms move together, by 5.32 and 4.16 Å, at 1.76 eV. A saddle that is given only for the smaller cell couldn't be followed into the larger. Of 24 candidate hops, 13 were followed to a saddle, and 2 of those proved to be several hops in a row. The search dropped 1 of the 24 beforehand, for lying over about 5 eV halfway or for sliding to another resting place. As the potential relaxes them, without DFT, the hops that it followed to a saddle cross the crystal along a at 1.76 eV, which is at best an upper limit. That figure doesn't count as a value. Halfway along, and roughly relaxed by the potential in the smaller cell, 2 hops whose saddles weren't reached lie at 0.10 eV and 0.13 eV. The search broke down there, so that is no result. The search was then repeated with PET-OMat as the potential. As the potential relaxes them, without DFT, the hops that it followed to a saddle cross the crystal along a at 1.69 eV, which is at best an upper limit. That figure doesn't count as a value. Halfway along, and roughly relaxed by the potential in the smaller cell, one hop whose saddle wasn't reached lies at 0.14 eV. The search broke down there, so that is no result. Every barrier, place, length and energy here, but the perfect crystal's, comes from structures that the learned potential relaxed and DFT didn't. Fixed settings of the search for hops, unless a run says otherwise: BFGS relaxes the defect's forms to 0.015 eV/Å or for 150 steps, whichever comes first. Each hop is first relaxed halfway along, in up to 5 of the roomiest ways past the atoms in between. Only hops that may bear on a barrier, and a few more, get a band, by one of those ways. Another way gets one only if its middle lies below that band's top, so a lower way can be missed. A band starts with 5 to 9 images between its ends, and has springs of 1 eV/Å² and the improved tangent. FIRE moves it to 0.3 eV/Å or for 25 steps, and then, with its top image climbing and looser limits for the others, to 0.04 eV/Å or for 80 steps. A band that passes a resting place is split there. A top image that hasn't settled is then moved on its own, by BFGS. A hop is given up if its ends relax to other places, if over 0.12 eV/Å is left on its top image, or if an atom jumps over 2.2 Å between images. In a larger cell BFGS relaxes each form and saddle to 0.01 eV/Å or for 110 steps, with a saddle kept from moving along its unstable mode, or along its band if none is found. It counts as lost there if its fastest atom's distance to one of its 4 nearest neighbours changes by over 0.3 Å. Any band still running 120 minutes into the search is stopped, and so is any relaxation at 180 minutes. Fixed settings of the denser bands in PET-MAD: up to 12 hops that still have no saddle, and may decide the easiest path or the barrier that was asked for, get such bands from two starts, and keep the lower. Those have 7 to 35 images between their ends, whatever number the run has set, and springs of 5 eV/Å². FIRE moves them whole for up to 250 steps, and only then do their top images climb, by BFGS. They are given up 220 minutes into the search, and in this potential the search's other two limits on time are 180 minutes longer than usual. Within one search, any second potential only recalculates the energies, with no atom moved, and its figures aren't given here.", "The remaining notes are on the crystal's structure and ground state.", "The crystal's relaxation began in space group P2_1 with 56 atoms in the primitive cell, and ended within 0.03 Å of the higher symmetry of space group P2_1/c."]}, "run_times": {"this_calculation": ["The learned potential PET-MAD, relaxations and nudged elastic bands for an interstitial's hops, then single points of the smaller cell in PET-OMat (113 atoms, at least 13 paths, minima and saddles relaxed again with 225 atoms): 5.2 h on 16 vCPUs (Intel Xeon).", "The learned potential PET-OMat, relaxations and nudged elastic bands for an interstitial's hops, then single points of the smaller cell in PET-MAD (113 atoms, at least 31 paths, minima and saddles relaxed again with 225 atoms): 4.5 h on 16 vCPUs (Intel Xeon).", "Together these used 154 vCPU-hours."]}}